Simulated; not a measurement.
{"material": "amorphous SiO₂/largely crystalline HfO₂ with an oxide layer of 75% Gd and 25% V", "family": "dipole layers between amorphous silica and largely crystalline hafnia", "design": {"dopant": "V", "codopant": "Gd", "share": 75}, "added_cations_1e14_per_cm2": {"Gd": 5.44, "V": 1.81}, "method": "Learned potentials made this structure. NEP89 quenched the two films, and PET-MAD relaxed them, and then, with every mass set to 25 u, melted the middle of the stack at 5000 K, held it at 3200 K for 4.5 ps, cooled it to 1400 K in 9 ps and then to 100 K, and relaxed it. r²SCAN in VASP at 420 eV (PAW, Γ point, dipole correction) then relaxed it for up to 12 steps, towards 0.12 eV/Å. Atoms tagged 0 stayed where the potentials put them, and those tagged 2 moved as one body. A threshold shift is the vacuum step of a blank, which is the same stack with a layer of HfO₂, less this stack's. The learned potential is poor for open 4f shells, so it melted Y in place of Gd, and only the DFT relaxation tells the two apart. There Gd is trivalent, with its 4f electrons held in the core, so their levels are left out of the gap. Our DFT code has no PAW file of Eu, Gd or Yb with 4f in the core, so VASP calculated these cells. The undoped ones are our DFT code's.", "check_against_measurements": "This method missed its check: for six elements, differences between mean shifts were 0.32 V off, where 0.25 was allowed and predicting no change gives 0.44. That supports a large change's direction, and not its size. The other quantities are unchecked. Measured with Gd alone, in other stacks: about −0.35 V from a cap of unknown dose, though +0.11 V without the gate's silicon overlayer (Caraveo-Frescas et al., Applied Physics Letters, 2012). No measured shift was compared for V.", "limits": "There is no silicon channel, gate metal or fixed charge, and the layer was put at the interface by hand. The potentials have no explicit long-range electrostatics. PET-MAD's energies favour large dipoles more than r²SCAN's do, so it probably exaggerates differences between layers. The slab's free faces can set its gap. The melt's height is fixed by an assumed volume for each oxide, which the added thickness mostly repeats.", "note": "This is one small glass. Its step scatters from glass to glass by 0.6 to 1.2 V, depending on the layer, so only the mean of many is a prediction. A state's shares are of its weight inside VASP's PAW spheres, and another division would give other shares.", "zero_of_the_shifts": "The blank only adds HfO₂ to HfO₂, which should shift nothing, yet its vacuum step lies 0.26 ± 0.05 V from that of the stack with no layer, for an unknown cause. So the zero of these shifts is unsure by about that much, and those from the blank were mostly more negative than the measured ones.", "threshold_shift_of_all_cells_V": {"mean": -0.349, "standard_error": 0.066, "cells": 128, "mean_from_the_stack_with_no_layer": -0.084}, "r2SCAN": {"vacuum_step_hafnia_less_silica_eV": -2.283, "slab_gap_eV": 2.098, "highest_filled_state_shares": {"Si": 0.0, "O": 0.95, "Hf": 0.0, "V": 0.0, "Gd": 0.05}, "lowest_empty_state_shares": {"Si": 0.0, "O": 0.17, "Hf": 0.02, "V": 0.77, "Gd": 0.04}, "threshold_shift_V": 0.864, "largest_force_left_eV_per_angstrom": 0.182, "dopants": {"Gd": {"effective_coordination_number": 5.67, "oxygen_bond_angstrom": 2.3, "share_of_its_oxygens_on_Si": 0.5, "share_of_its_oxygens_on_Hf": 0.5}, "V": {"effective_coordination_number": 3.99, "oxygen_bond_angstrom": 1.735, "share_of_its_oxygens_on_Si": 0.11, "share_of_its_oxygens_on_Hf": 0.33}}, "Si_O_Si_bridges": 41, "oxygens_on_one_Si": 14, "O_O_bonds": 0}, "structure_from_the_learned_potentials": {"cell_angstrom": [10.5, 10.5, 29.0], "elements": "Si O O Si Si Si Si O O Si Si O Si O O O O O O Si O O Si O O O O Si O Si O Si O O O O O O Si O O O Si O Si O Si Si O Si O Si Si O O Si O O O O O O O Si O Si O O O O O O O O O Hf Hf Hf O O O Hf O Hf O Hf O Hf Hf Hf O O O Hf O O Hf Hf O O Hf Hf O O O Hf O O Hf O O Hf O O O O O Hf Hf O O Hf O O Hf O O Hf Hf O O O O O O O O O O O Hf O O O O O V Gd O V O O O O O O O O O Gd Gd O Gd Gd O Gd", "tags": "0001100000110101011101100110010111110111010011111000110111100100101010101212122222122221221121121121212111221112112121221122122221112112112111221111111111111111111111", "positions_angstrom": [[0.76, 0.581, 5.704], [4.452, 4.374, 7.87], [8.65, 3.185, 6.593], [1.628, 6.635, 13.437], [0.113, 5.436, 9.628], [4.683, 7.5, 6.404], [5.706, 1.906, 5.797], [0.191, 9.733, 6.411], [2.17, 0.05, 5.052], [8.631, 1.666, 6.004], [6.691, 6.971, 10.494], [3.228, 5.71, 9.596], [9.533, 9.768, 7.554], [2.348, 7.541, 12.315], [4.379, 6.017, 5.791], [1.123, 4.487, 10.502], [1.183, 1.844, 6.63], [0.935, 1.358, 9.717], [8.449, 2.024, 15.969], [8.882, 0.402, 12.973], [5.341, 3.475, 5.532], [5.494, 10.116, 9.272], [8.027, 1.572, 17.502], [3.704, 10.429, 7.307], [3.813, 7.754, 7.76], [7.889, 1.61, 13.402], [9.809, 6.221, 10.752], [9.352, 4.511, 7.197], [2.787, 3.875, 5.893], [2.168, 4.314, 11.735], [4.206, 8.718, 5.413], [7.969, 2.793, 14.542], [10.041, 9.85, 9.113], [7.707, 4.963, 16.938], [8.205, 9.414, 13.155], [1.123, 9.746, 11.36], [7.197, 1.58, 5.254], [6.149, 8.441, 11.126], [4.615, 4.852, 9.419], [7.284, 6.394, 11.894], [8.646, 0.603, 7.247], [5.545, 6.071, 9.893], [1.56, 3.396, 6.841], [2.054, 3.38, 8.386], [2.622, 6.979, 8.792], [3.588, 4.576, 12.394], [2.406, 8.763, 11.24], [2.26, 2.266, 9.588], [2.37, 8.243, 9.735], [7.62, 7.162, 7.552], [9.89, 1.242, 5.011], [4.726, 0.668, 8.337], [5.31, 9.876, 10.887], [2.528, 2.719, 11.189], [8.622, 8.436, 7.549], [0.133, 0.129, 10.403], [7.567, 7.094, 9.17], [3.639, 1.438, 9.313], [4.46, 2.364, 16.526], [9.582, 4.357, 8.793], [0.354, 4.46, 6.562], [5.775, 0.644, 11.707], [4.675, 0.869, 5.077], [4.265, 4.461, 6.246], [9.486, 0.615, 11.476], [3.661, 10.243, 5.682], [1.068, 6.37, 8.572], [8.454, 5.859, 6.968], [3.797, 9.551, 11.414], [5.608, 1.663, 7.414], [10.0, 0.226, 14.187], [6.298, 7.531, 6.665], [4.525, 7.648, 13.926], [6.58, 1.604, 23.987], [7.492, 5.058, 20.026], [5.142, 1.602, 22.461], [4.162, 2.146, 18.619], [10.398, 5.098, 22.457], [6.254, 10.351, 22.174], [9.025, 5.097, 23.925], [3.729, 6.858, 21.982], [10.392, 1.602, 22.458], [8.987, 3.896, 14.032], [5.14, 8.604, 22.467], [3.727, 10.356, 21.978], [7.728, 10.351, 23.559], [8.987, 3.342, 21.974], [1.42, 6.75, 19.905], [7.73, 6.85, 23.559], [7.731, 3.347, 23.557], [1.133, 10.375, 18.585], [10.352, 5.12, 20.276], [3.769, 8.608, 23.939], [9.058, 4.875, 18.594], [6.228, 7.166, 18.213], [8.98, 6.852, 21.974], [2.494, 10.296, 20.068], [6.255, 10.369, 19.649], [1.328, 8.603, 23.986], [0.227, 3.886, 18.022], [2.478, 6.852, 23.563], [7.011, 3.03, 20.067], [6.263, 3.351, 22.166], [8.316, 6.928, 14.493], [0.048, 8.651, 20.39], [1.347, 3.421, 19.77], [1.014, 3.35, 22.166], [6.586, 5.098, 23.987], [9.505, 8.685, 14.742], [7.928, 9.164, 19.525], [5.639, 8.571, 20.424], [2.479, 3.35, 23.56], [0.02, 1.651, 20.377], [3.983, 5.076, 16.235], [1.007, 6.852, 22.173], [2.637, 8.322, 19.603], [1.005, 10.353, 22.172], [7.214, 7.266, 19.864], [2.475, 10.353, 23.563], [9.021, 8.602, 23.929], [5.645, 3.578, 18.549], [7.523, 7.038, 16.714], [3.77, 1.603, 23.935], [3.736, 3.349, 21.978], [5.796, 4.253, 16.493], [6.255, 6.853, 22.175], [1.334, 5.1, 23.986], [10.392, 8.603, 22.459], [5.147, 5.1, 22.462], [8.79, 6.851, 18.391], [5.382, 1.742, 20.35], [8.032, 8.847, 16.078], [8.977, 10.353, 21.972], [8.232, 2.929, 18.433], [4.02, 7.975, 16.496], [6.581, 8.601, 23.989], [2.683, 3.403, 18.186], [2.665, 1.831, 20.069], [1.328, 1.606, 23.988], [9.261, 0.579, 17.83], [9.623, 10.404, 19.754], [2.376, 5.09, 20.218], [3.774, 5.101, 23.931], [9.021, 1.597, 23.932], [6.588, 0.902, 17.823], [2.584, 0.272, 16.09], [3.182, 1.747, 15.466], [4.724, 2.582, 12.058], [4.143, 0.042, 18.881], [4.2, 6.819, 15.35], [2.361, 6.43, 14.881], [7.795, 1.15, 20.188], [5.959, 6.269, 15.529], [3.716, 1.682, 13.911], [0.178, 7.29, 13.722], [1.704, 2.673, 15.57], [0.393, 9.109, 16.1], [1.178, 5.126, 12.886], [6.454, 3.328, 14.841], [9.269, 5.676, 12.808], [6.636, 7.843, 13.418], [5.073, 3.588, 10.248], [1.847, 4.742, 16.676], [0.334, 0.822, 16.236], [1.35, 6.612, 17.903], [2.107, 8.672, 17.351]]}, "structure_after_r2SCAN": {"cell_angstrom": [10.5, 10.5, 29.0], "elements": "Si O O Si Si Si Si O O Si Si O Si O O O O O O Si O O Si O O O O Si O Si O Si O O O O O O Si O O O Si O Si O Si Si O Si O Si Si O O Si O O O O O O O Si O Si O O O O O O O O O Hf Hf Hf O O O Hf O Hf O Hf O Hf Hf Hf O O O Hf O O Hf Hf O O Hf Hf O O O Hf O O Hf O O Hf O O O O O Hf Hf O O Hf O O Hf O O Hf Hf O O O O O O O O O O O Hf O O O O O V Gd O V O O O O O O O O O Gd Gd O Gd Gd O Gd", "tags": "0001100000110101011101100110010111110111010011111000110111100100101010101212122222122221221121121121212111221112112121221122122221112112112111221111111111111111111111", "positions_angstrom": [[0.76, 0.581, 5.704], [4.452, 4.374, 7.87], [8.65, 3.185, 6.593], [1.566, 6.855, 13.289], [0.125, 5.477, 9.558], [4.683, 7.5, 6.404], [5.706, 1.906, 5.797], [0.191, 9.733, 6.411], [2.17, 0.05, 5.052], [8.631, 1.666, 6.004], [6.64, 7.025, 10.445], [3.198, 5.734, 9.61], [9.533, 9.768, 7.554], [2.382, 7.592, 12.134], [4.379, 6.017, 5.791], [1.068, 4.596, 10.573], [1.183, 1.844, 6.63], [1.021, 1.377, 9.684], [8.172, 2.193, 15.622], [8.778, 0.546, 12.697], [5.341, 3.475, 5.532], [5.549, 10.129, 9.225], [7.831, 1.724, 17.14], [3.704, 10.429, 7.307], [3.813, 7.754, 7.76], [7.741, 1.75, 13.055], [9.816, 6.396, 10.569], [9.352, 4.511, 7.197], [2.787, 3.875, 5.893], [2.198, 4.401, 11.737], [4.206, 8.718, 5.413], [7.836, 2.935, 14.179], [10.088, 9.858, 9.075], [7.592, 5.077, 16.549], [8.183, 9.523, 12.817], [1.074, 9.797, 11.331], [7.197, 1.58, 5.254], [6.078, 8.472, 11.073], [4.604, 4.904, 9.394], [7.222, 6.44, 11.843], [8.646, 0.603, 7.247], [5.491, 6.173, 9.79], [1.56, 3.396, 6.841], [2.054, 3.38, 8.386], [2.606, 6.989, 8.746], [3.6, 4.65, 12.462], [2.357, 8.839, 11.095], [2.326, 2.302, 9.59], [2.238, 8.284, 9.61], [7.62, 7.162, 7.552], [9.89, 1.242, 5.011], [4.726, 0.668, 8.337], [5.281, 9.917, 10.821], [2.586, 2.856, 11.137], [8.622, 8.436, 7.549], [0.151, 0.192, 10.322], [7.569, 7.108, 9.163], [3.697, 1.471, 9.322], [4.375, 2.519, 16.075], [9.582, 4.357, 8.793], [0.354, 4.46, 6.562], [5.753, 0.646, 11.686], [4.675, 0.869, 5.077], [4.265, 4.461, 6.246], [9.462, 0.795, 11.261], [3.661, 10.243, 5.682], [1.099, 6.32, 8.463], [8.454, 5.859, 6.968], [3.737, 9.63, 11.22], [5.608, 1.663, 7.414], [9.848, 0.422, 13.953], [6.298, 7.531, 6.665], [4.418, 7.918, 13.73], [6.446, 1.77, 23.524], [7.391, 5.201, 19.611], [5.008, 1.769, 21.998], [4.065, 2.283, 18.169], [10.264, 5.264, 21.994], [6.121, 10.518, 21.711], [8.891, 5.263, 23.462], [3.595, 7.024, 21.519], [10.258, 1.769, 21.995], [8.962, 3.959, 13.765], [5.006, 8.77, 22.004], [3.593, 10.522, 21.516], [7.594, 10.518, 23.096], [8.853, 3.509, 21.511], [1.329, 6.883, 19.499], [7.596, 7.017, 23.096], [7.597, 3.514, 23.094], [0.975, 10.563, 18.17], [10.255, 5.266, 19.843], [3.635, 8.774, 23.476], [8.948, 5.003, 18.193], [6.133, 7.203, 17.849], [8.847, 7.019, 21.512], [2.334, 10.484, 19.632], [6.101, 10.514, 19.255], [1.194, 8.769, 23.523], [0.093, 3.973, 17.594], [2.344, 7.019, 23.101], [6.868, 3.192, 19.635], [6.13, 3.517, 21.703], [8.409, 6.967, 14.369], [-0.108, 8.814, 19.953], [1.252, 3.567, 19.321], [0.88, 3.517, 21.703], [6.452, 5.265, 23.524], [9.394, 8.847, 14.435], [7.768, 9.317, 19.081], [5.504, 8.717, 19.994], [2.346, 3.517, 23.097], [-0.105, 1.796, 19.936], [3.893, 5.243, 15.86], [0.873, 7.019, 21.71], [2.472, 8.499, 19.201], [0.871, 10.52, 21.71], [7.092, 7.404, 19.472], [2.342, 10.52, 23.1], [8.887, 8.769, 23.467], [5.527, 3.738, 18.098], [7.467, 7.158, 16.364], [3.637, 1.769, 23.472], [3.602, 3.515, 21.515], [5.686, 4.413, 16.061], [6.122, 7.02, 21.713], [1.2, 5.266, 23.523], [10.258, 8.77, 21.996], [5.013, 5.266, 22.0], [8.707, 6.988, 18.005], [5.244, 1.913, 19.918], [7.649, 8.969, 15.511], [8.843, 10.52, 21.509], [8.124, 3.074, 18.058], [4.048, 8.137, 16.35], [6.447, 8.768, 23.526], [2.573, 3.532, 17.739], [2.555, 1.994, 19.627], [1.194, 1.772, 23.525], [9.038, 0.696, 17.43], [9.46, 10.552, 19.325], [2.278, 5.222, 19.776], [3.64, 5.268, 23.468], [8.887, 1.764, 23.469], [6.372, 1.102, 17.468], [2.467, 0.366, 15.783], [3.081, 1.807, 15.075], [4.976, 2.726, 12.118], [4.004, 0.201, 18.489], [4.128, 7.03, 15.131], [2.222, 6.863, 14.794], [7.645, 1.305, 19.761], [5.895, 6.424, 15.166], [3.599, 1.572, 13.532], [0.126, 7.562, 13.404], [1.624, 2.773, 15.122], [0.151, 9.282, 15.852], [1.216, 5.272, 12.931], [6.302, 3.53, 14.316], [9.268, 5.784, 12.589], [6.577, 8.006, 13.347], [5.125, 3.685, 10.253], [1.71, 4.867, 16.2], [0.229, 1.032, 15.96], [1.203, 6.704, 17.534], [1.978, 8.764, 16.93]]}, "run_times": ["melt and quench of 2 cells with the learned potential PET-MAD, 64 runs (166 atoms): 2,123 to 7,068 s each on 4 vCPUs (AMD EPYC, Intel Xeon).", "r²SCAN relaxation in VASP, 128 runs (166 atoms): 1,186 to 7,533 s each on 16 vCPUs (AMD EPYC, Intel Xeon).", "HSE06 single point in VASP, 4 runs (166 atoms): 1,596 to 2,105 s each on 16 vCPUs (AMD EPYC)."]}